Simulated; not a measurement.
{"formula": "AmTiSbO6", "space_group": "P312", "property": "magnetic ground state among collinear orders", "method": {"name": "r²SCAN", "program": "dft", "known_error": "On compounds of Ce, Yb and the actinides in our tests, it told rightly whether a magnet has a net moment or is an antiferromagnet in 29 of 41, and gave moments to 30 of 43 that have no magnetic order."}, "notes": ["The moments are spins alone, and a site's is that within a sphere whose radius is about 0.4 of its atom's shortest bond.", "The values with spin–orbit coupling rest on a further run, with no atom moved and the spins started along c. All the others leave it out.", "Nearly all the compounds of Am from which the hull is built are copies of like elements' compounds, so a missing competing phase is likelier than usual.", "A partly filled 5f shell has several states in r²SCAN, and a calculation can end in one that is up to 0.1 eV per atom above the lowest, with another gap and another ranking of the magnetic orders. In our tests against measurement, r²SCAN bound trivalent americium too weakly, by about 0.8 eV for each Am atom, and tetravalent by 0.4. So it can make americium divalent where it really isn't.", "The moments on americium are the spins alone, without the orbital moment. In trivalent americium, the usual kind, the orbital moment cancels the spin, so americium may really have no moment.", "r²SCAN puts the filled 5f levels of americium too high and the empty ones too low, so the real gap may be much wider than r²SCAN's, as it was by 1.5 to 2 eV in our tests of three dioxides.", "The ground state's two gaps alone don't show whether spin–orbit coupling has inverted the bands.", "With spin–orbit coupling a gap in r²SCAN is usually too narrow, unless the bands are inverted, so it needn't be nearer the real one than the gap without."], "caution": "Some of these results are doubtful; see the notes after them.", "values": {"magnetic_order": "ferromagnetic", "kind_of_order_is_decided_in_this_method": false, "net_moment_μB_per_formula_unit": 6.0, "magnetisation_T": 0.59, "site_moments_μB": {"Am": 5.48}, "with_spin_orbit": {"sizes_of_spin_moments_μB": {"Am": 5.3}, "net_spin_moment_μB_per_formula_unit": 5.84}, "without_it_on_the_same_k_points": {"sizes_of_spin_moments_μB": {"Am": 5.48}, "net_spin_moment_μB_per_formula_unit": 6.0}, "list_of_orders_from_another_structure_or_filling": [{"order": "parallel spins", "energy_meV_per_magnetic_atom": 0}, {"order": "spins opposed in all of the Am–Am pairs at 5.04 Å, none at 5.16 Å and all at 5.23 Å", "energy_meV_per_magnetic_atom": 0.5}, {"order": "spins opposed in none of the Am–Am pairs at 5.04 Å, all at 5.16 Å and half at 5.23 Å", "energy_meV_per_magnetic_atom": 2.0}, {"order": "spins opposed in none of the Am–Am pairs at 5.04 Å, none at 5.16 Å and all at 5.23 Å", "energy_meV_per_magnetic_atom": 2.0}]}, "structure": {"cell": {"a": 5.206, "c": 5.043}, "sites": [["Am", "1a", 0, 0, 0], ["Ti", "1d", "1/3", "2/3", 0.5], ["Sb", "1f", "2/3", "1/3", 0.5], ["O", "6l", 0.0019, 0.3695, 0.2846]], "relaxed_in": "r²SCAN", "starting_structure": "a calculated one, made by putting other elements into a structure from the Materials Project or the Crystallography Open Database, with its cell estimated from like compounds, by learned potentials and a fit to DFT's volumes"}, "ground_state": {"method": "r²SCAN", "program": "dft", "energy_above_hull_meV_per_atom": 21}, "notes_on_the_results": {"notes": ["By their coarse meshes of k-points, the list's energies can be several meV off.", "The runs in the list of orders had another structure, spin state or filling of the orbitals than the ground state, so their energies don't measure the coupling of its spins.", "The magnetic order is undecided, since the lowest states are too close to rank with confidence. One of them has opposed spins and no net moment, and the values are for another.", "This is the lowest state found from 12 collinear starts. The list's distances and energies, per Am, are from rougher runs with fewer k-points, on one structure close to the final one. With the two compared states relaxed and with the full k-points, the best other state lies 0.6 meV per Am higher. In the rougher runs, an opposed order at +2.0 meV per Am has a gap in r²SCAN that is 0.17 eV wider than parallel spins'. The list leaves out further states, from +2.8 up.", "Parallel spins gain 155 meV per Am on leaving the crystal's symmetry, under which the electrons share a degenerate level's orbitals equally. That comes from filling some of those orbitals rather than others, together with the distortion, and mostly from the filling if the atoms hardly move.", "Spin–orbit coupling, which the search of orders leaves out, splits an f shell's levels by itself, so the real crystal may gain nothing by distorting.", "A distortion to a lower symmetry strains the crystal by up to 1.3% and shifts atoms by up to 0.03 Å, which is averaged out in the structure that is given."]}}